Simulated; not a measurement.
{"molecule": "BFCl2", "what": "The cross section and rate for the ionisation of dichlorofluoroborane by electrons, with its polarisability, in the gas", "formula": "BCl2F", "about": "Each species is calculated as one molecule in vacuum, in its lowest form found. Molecules are chosen to fill series, and some have never been made.", "series": ["The ions of MFCl2, in the gas", "The ions of BCl2X, in the gas", "The ions of BFX2, in the gas", "The ions of BF₃₋ₙClₙ, in the gas", "The ions of BFClₙ, in the gas"], "method": {"structure": "The lowest form found of the neutral, a singlet, from starts that the learned potential OrbMol-v2 proposed. It was relaxed in ωB97X-D3(BJ), in PySCF.", "cross_section": "The binary-encounter-Bethe (BEB) model of Kim and Rudd (Phys. Rev. A 50, 3954), a formula with no fitted constant, on the binding and kinetic energies of Hartree–Fock orbitals from PySCF 2.15.1. Those are in def2-TZVP. The level with the largest share (94%) of the orbital that ωB97X-D3(BJ)'s ion lacks is moved to ωB97M-V's vertical ionisation energy, as is any that lies above that, and the others keep Hartree–Fock's energies, which are often too deep. The rates depend strongly on those levels, so they're rougher than the peak. It's the total over all the ions that a collision gives, but leaves out excitation followed by autoionisation. Orbitals of like energies are listed together. Atoms beyond Ne have that basis uncontracted, and SBKJC core potentials, after Huo and Kim (Chem. Phys. Lett. 319, 576). Ionisation from those cores is left out.", "on_G₀W₀'s_levels": "The same sum, on ωB97X-D3(BJ)'s orbitals in that basis, with their binding energies from PySCF's G₀W₀ (density-fitted, by analytic continuation), and with no level moved. Each estimates a band of the photoelectron spectrum, without spin–orbit coupling, though beyond about 20 eV a real band often breaks up into satellites. Levels that DFT puts deeper than 40 eV only keep DFT's energies, and are marked so. A level's make-up is Löwdin's, in the free atoms' orbitals.", "dipole_and_polarisability": "ωB97M-V without its VV10 term, in PySCF, with all electrons in x2c-TZVPPall and diffuse functions. The polarisability is the electronic part alone, from the dipole in small static fields."}, "checks_against_measurements": ["On 13 measured peak cross sections of main-group molecules (etchants, CO2 and halides of Si, Ga, Ge and Sn), BEB on Hartree–Fock's levels is off by a mean of 1.54 Å² (20.6%), and it misses the limits that were set beforehand (20% in values, 50% in their differences, and 85% of those with the right sign). Its mean signed error is -9.8%, and its largest is 3.71 Å². Its differences between related molecules are 38% off, and 10 of the 11 that are clearly not zero have the right sign. On those 13, BEB on G₀W₀'s levels is off by 22.7%, and misses the limits too. On 7 more (alcohols, oxides of nitrogen and C2H2), which are too few to judge, the two are off by 12.5% and 20.6%, or 16.1% and 19.5% with a rough value for SiMe4.", "The rates, and the cross sections away from the peak, aren't checked.", "On 240 measured photoelectron bands up to 20 eV, of 50 small closed-shell molecules with no metal (matched in order), G₀W₀ is off by a mean of 0.24 eV (1.6%) and at most 1.0 eV, which passes the limit of 3% that was set beforehand. On 58 measured first bands of closed shells, many with heavy atoms, G₀W₀ is off by a mean of 0.15 eV (1.3%) and at most 0.5 eV, which passes the limit of 3% that was set beforehand. Radicals' aren't checked.", "On 16 measured polarisabilities (of hydrides, halides, three metallocenes and OsO4), ωB97M-V is off by a mean of 0.31 Å³ (3.6%), which passes the limit of 6% that was set beforehand, as do its trends. Its mean signed error is -2.2%, and its largest is 0.93 Å³. Its differences between related molecules are 11% off, and 23 of the 23 that are clearly not zero have the right sign."], "vertical_ionisation_energy_eV": {"ωB97M-V": 12.12, "PBE0-D3(BJ)": 11.85, "r²SCAN-D4": 11.66, "B2GP-PLYP-D3(BJ)": 12.08, "CCSD(T)": 12.26}, "Hartree–Fock_orbitals_[binding_eV,kinetic_eV,electrons]": [[12.8, 25.9, 2, "moved to the ionisation energy"], [13.2, 23.8, 2], [13.9, 25.1, 2], [14.3, 25.3, 2], [15.4, 38.3, 2], [18.1, 30.2, 2], [19.5, 77.1, 2], [20.0, 72.3, 2], [22.2, 76.8, 2], [30.6, 15.8, 2], [31.6, 16.8, 2], [45.1, 102.7, 2], [211.6, 296.9, 2], [716.7, 1013.3, 2]], "BEB_cross_section_Å²": {"15 eV": 0.523, "20 eV": 2.18, "30 eV": 4.87, "50 eV": 7.32, "70 eV": 7.99, "100 eV": 7.94, "200 eV": 6.47, "500 eV": 3.88, "1000 eV": 2.37}, "its_peak": {"eV": 81, "Å²": 8.05}, "BEB_rate_coefficient_for_Maxwellian_electrons_m³_per_s": {"kT = 2 eV": {"value": 7.2e-17, "with_the_methods'_highest_and_lowest_ionisation_energies": [6.9e-17, 8.3e-17]}, "kT = 3 eV": {"value": 8.7e-16, "with_the_methods'_highest_and_lowest_ionisation_energies": [8.4e-16, 9.4e-16]}, "kT = 5 eV": {"value": 7.5e-15, "with_the_methods'_highest_and_lowest_ionisation_energies": [7.4e-15, 7.8e-15]}, "kT = 10 eV": {"value": 4.7e-14, "with_the_methods'_highest_and_lowest_ionisation_energies": [4.7e-14, 4.8e-14]}}, "on_G₀W₀'s_levels": {"G₀W₀_levels_[binding_eV,kinetic_eV,electrons,make-up]": [[12.3, 27.1, 2, "98% Cl 3p"], [12.7, 24.1, 2, "100% Cl 3p"], [13.3, 26.1, 2, "93% Cl 3p"], [13.6, 30.2, 2, "78% Cl 3p"], [14.5, 49.6, 2, "61% Cl 3p, 33% F 2p"], [17.0, 33.7, 2, "61% Cl 3p"], [17.4, 72.5, 2, "80% F 2p"], [17.8, 60.8, 2, "61% F 2p, 22% Cl 3p"], [20.0, 75.1, 2, "72% F 2p"], [26.1, 16.0, 2, "77% Cl 3s, 21% B 2p"], [26.9, 17.2, 2, "74% Cl 3s"], [38.9, 103.1, 2, "81% F 2s"], [190.7, 296.4, 2, "99% B 1s", "DFT's"], [674.9, 1012.8, 2, "100% F 1s", "DFT's"]], "BEB_cross_section_Å²": {"15 eV": 0.669, "20 eV": 2.52, "30 eV": 5.47, "50 eV": 8.12, "70 eV": 8.8, "100 eV": 8.71, "200 eV": 7.06, "500 eV": 4.22, "1000 eV": 2.57}, "its_peak": {"eV": 80, "Å²": 8.85}, "BEB_rate_coefficient_for_Maxwellian_electrons_m³_per_s": {"kT = 2 eV": 8.6e-17, "kT = 3 eV": 1e-15, "kT = 5 eV": 8.5e-15, "kT = 10 eV": 5.3e-14}, "agreement": "Its first level, at 12.31 eV, is 2% above ωB97M-V's vertical ionisation energy. Its peak is 10% above that on Hartree–Fock's levels, and its rate at kT = 3 eV is 17% above theirs."}, "in_ωB97M-V": {"dipole_moment_D": 0.3, "mean_polarisability_Å³": 6.27}, "atoms_in_ωB97X-D3(BJ)_Å": "B 0.000 0.000 0.000; F -1.252 -0.403 -0.055; Cl 0.866 -0.118 1.506; Cl 0.752 0.641 -1.433", "run_times": ["ωB97X-D3(BJ) relaxations of a neutral species, with its vibrations, and its single points in four functionals and with spin–orbit coupling, and its ions at that structure, its Hartree–Fock orbitals and its dipole in small fields, in PySCF (4 atoms): 111 s on 4 vCPUs (AMD EPYC).", "ωB97X-D3(BJ) single points of a neutral and its cation, with the neutral's Hartree–Fock orbitals and G0W0 levels, in PySCF (4 atoms): 23 s on 4 vCPUs (AMD EPYC)."]}